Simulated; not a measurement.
{"formula": "Ce3Ni2Si8", "space_group": "Cmmm", "property": "electric field gradients and quadrupole couplings", "method": {"name": "r²SCAN", "program": "our DFT code", "known_error": "These runs use our DFT code's usual PAW data, as the ground state did."}, "notes": ["The gradients are for atoms at rest. Vzz is the tensor's principal value of largest size. A coupling is the size of eQVzz/h, for the isotope's tabulated quadrupole moment Q (Stone, IAEA, INDC(NDS)-0833, 2021). A site's number counts its element's sites in the structure's order.", "Spin–orbit coupling is left out, which can move the gradients at and beside Ce. In our tests it moved some heavy elements' by next to nothing, and Bi's in Bi₂Se₃ by over half.", "The gradients are those of the magnetic state, whose order, uneven filling of the orbitals or slight distortion can give a site a gradient or an asymmetry that the structure's symmetry forbids. Where it makes a site's atoms differ, the largest is given. An NQR line leaves out the hyperfine field of that order, which would split it.", "The remaining notes are on the crystal's structure and ground state.", "r²SCAN leaves the 4f electron of trivalent Ce at the Fermi level, which can make an insulator a metal. A partly filled 4f shell has several states in r²SCAN, and a calculation can end in one that is up to 0.1 eV per atom above the lowest.", "r²SCAN can give a metal moments that are too large, or that the real one lacks, and can choose the wrong order."], "caution": "Some of these results are doubtful; see the notes after them.", "values": {"sites": {"Ce1": {"Vzz_1e21_V_per_m2": null}, "Ce2": {"Vzz_1e21_V_per_m2": null}, "Ni": {"Vzz_1e21_V_per_m2": -1.05, "asymmetry": 0.15, "Vzz_axis": "along b (towards a neighbouring Si)", "isotope": "61Ni", "quadrupole_coupling_size_MHz": 4.1, "highest_NQR_line_MHz": 2.06}, "Si1": {"Vzz_1e21_V_per_m2": 3.34, "asymmetry": 0.43}, "Si2": {"Vzz_1e21_V_per_m2": 4.4, "asymmetry": 0.12}, "Si3": {"Vzz_1e21_V_per_m2": 3.74, "asymmetry": 0.35}, "Si4": {"Vzz_1e21_V_per_m2": 0.13, "asymmetry": 0.17}}}, "structure": {"cell": {"a": 4.16, "b": 25.699, "c": 4.246}, "sites": [["Ce", "2a", 0, 0, 0], ["Ce", "4j", 0, 0.3134, 0.5], ["Ni", "4i", 0, 0.1321, 0], ["Si", "4i", 0, 0.2237, 0], ["Si", "4i", 0, 0.4053, 0], ["Si", "4j", 0, 0.0957, 0.5], ["Si", "4j", 0, 0.4539, 0.5]], "relaxed_in": "r²SCAN", "starting_structure": "a measured one from the Crystallography Open Database"}, "ground_state": {"method": "r²SCAN", "program": "our DFT code", "energy_above_hull_meV_per_atom": 55, "magnetic_order": "antiferromagnetic"}, "notes_on_the_results": {"notes": ["In 10²¹ V/m², Vzz comes out as −2.61 (asymmetry 0.81) at Ce1 and +0.32 (asymmetry 0.60) at Ce2. That isn't given as a value, since the f shell may be partly filled, and this calculation can't be relied on for which of its orbitals are filled.", "Among the atoms of Ni, Vzz lies along 2 different directions.", "By Löwdin's projections in our DFT code, Ni's d orbitals hold 8.87 electrons, and dxy + dx²−y² − (dxz + dyz)/2 − dz² is −0.05, with z along the axis of Vzz. These counts move charge from anions to cations, so they compare only between sites with like neighbours, and to about 0.03 electron. A positive imbalance makes Vzz more positive, but uneven p orbitals, which aren't counted, often outweigh it.", "The gradient at Ni is less sure than the known error says. In our repeats of gradients over 0.3 × 10²¹ V/m² that passed our other checks, our DFT code's and VASP's sizes differed by over a quarter at 17 of 48 sites of Ni, against 4% of the sites of most other elements.", "At Si1, Si2, Si3 and Si4, a coarser mesh of k-points may change the gradient by up to a quarter, or by 0.04 × 10²¹ V/m² where it is small.", "Where the asymmetry is near 1, Vzz's sign and axis say little."]}, "run_times": {"this_property": ["Our DFT code, r²SCAN single point with electric field gradients (26 atoms, 270 k-points, spin-polarised): 10 min on 16 vCPUs (Intel Xeon).", "Our DFT code, r²SCAN single point with electric field gradients on a coarser k-mesh as a check (26 atoms, 120 k-points, spin-polarised): 15 min on 4 vCPUs (Intel Xeon).", "Our DFT code, r²SCAN single point (26 atoms, 240 k-points, spin-polarised): 30 min on 16 vCPUs (AMD EPYC).", "Together these used 12 vCPU-hours."]}}